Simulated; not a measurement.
{"material": "Na(110) on Ta-ended Ta₂AlC(0001) (211 MAX structure)", "family": "metal films on conducting carbides and nitrides", "design": {"metal": "Na(110)", "substrate": "Ta2AlC(0001):Ta"}, "interface": "Na(110) on Ta-ended Ta₂AlC(0001) (211 MAX structure)", "metal_structure": "bcc", "model": "A clean film on a clean face, at 0 K. It is strained to a common cell with at least six of its atoms to a layer, and never to a smaller one or a multiple of that, even where the two lattices match, so it usually meets the face at many different sites. The work of adhesion is the work to part them, or twice the metal's surface energy if that is less. The contact angle follows from it by the Young–Dupré equation.", "method": "r²SCAN+rVV10 with PAW at 450 eV, in the DFT code. The learned potential PET-MAD searched for the face's reconstruction and the film's placing, and DFT relaxed the lowest that it found, with the ceramic's lower half held and the film's outer layers rigid. There is no dipole correction. Each material's crystal and surface energy, and an insulator's band edges, were calculated once beforehand, and aren't among this design's timed runs.", "check_against_measurements": {"summary": "The work of adhesion was compared with published wetting, mostly read at second hand (Samsonov 1980, Xiao 1996, Nicholas 1998, Frage 2002, and others). Nearly all is of liquid drops, whose works were divided by 0.78, the median ratio of the liquids' measured tensions to the calculated surface energies. Only six pairs on these crystals were scored, too few for a verdict. Changes between Ag, Cu, Co and Ni on TiN were 0.89 J/m² off, against 1.68 for predicting none. The one change of substrate was 2.7 J/m² off, against a single doubtful angle for Co on ZrN, so the least change is supported only for a change of metal. On TiN and TiC, Ag, Cu, Co and Sn came out 0.5 to 1.2 J/m² too high. Pairs that reacted in the laboratory or were disputed were left out, though some are allowed here, such as Co on TiC. The angle was not scored, and the height is unchecked. Those six are all on the rock salt structure. Two that were found later, Cu on Mo₂C and Ag on Ti₂SnC, were missed by 0.1 and 0.2 J/m². The second was calculated to wet fully, so its value is just twice silver's surface energy. The other structures are unchecked, as are films of Sb, Bi and compounds.", "properties": {"work of adhesion": {"bar": "missed, with an error in a change of 1.30 J/m² where at most 0.45 was allowed, on 4 independent changes where 8 were needed", "least_change_taken_as_resolved": "1.5 J/m²"}}}, "warnings": ["This face's ending names its highest atoms, or an ionic crystal's highest cation, which needn't make up its whole outer plane."], "work_of_adhesion_J_per_m2": 0.53, "work_to_part_J_per_m2": 1.58, "work_to_part_before_sides_relax_J_per_m2": 1.61, "work_to_part_by_PET_MAD_J_per_m2": 1.34, "given_back_as_sides_relax_J_per_m2": {"film": 0.02, "ceramic": 0.01}, "contact_angle_degrees": 0, "metal_surface_energy_J_per_m2": 0.26, "ceramic_surface_energy_mean_of_both_faces_J_per_m2": 2.78, "first_layer_above_highest_ceramic_atom_angstrom": 2.87, "first_layer_to_nearest_ceramic_atom": {"Na–Al": {"least_angstrom": 7.69, "mean_angstrom": 7.71, "film_atoms": 6, "film_atoms_near_the_least": 6, "near_means_within_angstrom": 0.35}, "Na–Ta": {"least_angstrom": 3.1, "mean_angstrom": 3.18, "film_atoms": 6, "film_atoms_near_the_least": 6, "near_means_within_angstrom": 0.35}, "Na–C": {"least_angstrom": 4.1, "mean_angstrom": 4.25, "film_atoms": 6, "film_atoms_near_the_least": 6, "near_means_within_angstrom": 0.35}}, "in_the_top_angstrom_of_a_cell_of_the_bare_face": "1 Ta", "area_angstrom2": 73.4, "film_principal_strains": [0.0175, -0.0404], "angle_as_laid_between_film_shortest_in_plane_bond_and_face_shortest_repeat_degrees": 13.9, "k_mesh": [3, 3, 1], "crystals": ["Ta₂AlC is indexed in P63/mmc, with a = 3.069 Å, c = 13.909 Å, as DFT relaxed it. It started from the Materials Project's entry mp-1025441, which PET-MAD relaxed first."], "structure_relaxed_by_PET_MAD": {"cell_angstrom": [[-1.534, 7.973, 0.0], [-9.206, 0.0, 0.0], [0.0, 0.0, 34.787]], "elements": ["Al", "Al", "Al", "Al", "Al", "Al", "Al", "Al", "Al", "Ta", "Ta", "Ta", "Ta", "Ta", "Ta", "Ta", "Ta", "Ta", "C", "C", "C", "C", "C", "C", "C", "C", "C", "Ta", "Ta", "Ta", "Ta", "Ta", "Ta", "Ta", "Ta", "Ta", "Al", "Al", "Al", "Al", "Al", "Al", "Al", "Al", "Al", "Ta", "Ta", "Ta", "Ta", "Ta", "Ta", "Ta", "Ta", "Ta", "C", "C", "C", "C", "C", "C", "C", "C", "C", "Ta", "Ta", "Ta", "Ta", "Ta", "Ta", "Ta", "Ta", "Ta", "Na", "Na", "Na", "Na", "Na", "Na", "Na", "Na", "Na", "Na", "Na", "Na", "Na", "Na", "Na", "Na", "Na", "Na", "Na", "Na", "Na", "Na", "Na", "Na"], "positions_angstrom": [[-6.14, 1.773, 5.5], [-7.674, 4.431, 5.5], [-9.209, 7.088, 5.5], [-3.071, 1.773, 5.5], [-4.606, 4.431, 5.5], [-6.14, 7.088, 5.5], [-9.209, 1.773, 5.5], [-1.537, 4.431, 5.5], [-3.071, 7.088, 5.5], [-4.609, 0.889, 7.719], [-6.143, 3.547, 7.719], [-7.677, 6.204, 7.719], [-1.54, 0.889, 7.719], [-3.074, 3.547, 7.719], [-4.609, 6.204, 7.719], [-7.677, 0.889, 7.719], [-9.212, 3.547, 7.719], [-1.54, 6.204, 7.719], [-6.14, 0.002, 8.976], [-7.675, 2.659, 8.976], [-9.209, 5.317, 8.976], [-3.072, 0.002, 8.976], [-4.606, 2.659, 8.976], [-6.14, 5.317, 8.976], [-0.003, 0.002, 8.976], [-1.537, 2.659, 8.976], [-3.072, 5.317, 8.976], [-6.137, 1.772, 10.237], [-7.672, 4.429, 10.237], [-9.206, 7.087, 10.237], [-3.069, 1.772, 10.237], [-4.603, 4.429, 10.237], [-6.137, 7.087, 10.237], [-9.206, 1.772, 10.237], [-1.534, 4.429, 10.237], [-3.069, 7.087, 10.237], [-4.609, 0.883, 12.489], [-6.14, 3.536, 12.49], [-7.68, 6.195, 12.489], [-1.536, 0.883, 12.49], [-3.07, 3.542, 12.489], [-4.604, 6.196, 12.489], [-7.678, 0.88, 12.49], [-9.212, 3.538, 12.491], [-1.538, 6.197, 12.49], [-6.142, 1.764, 14.723], [-7.67, 4.421, 14.718], [-9.211, 7.082, 14.725], [-3.07, 1.774, 14.72], [-4.6, 4.425, 14.722], [-6.14, 7.082, 14.712], [-9.205, 1.767, 14.725], [-1.536, 4.429, 14.728], [-3.065, 7.084, 14.722], [-7.677, 7.956, 15.969], [-7.666, 2.647, 15.973], [-9.204, 5.307, 15.975], [-4.606, 7.974, 15.962], [-4.602, 2.647, 15.967], [-6.129, 5.306, 15.966], [-10.744, 7.969, 15.976], [-1.534, 2.658, 15.971], [-3.067, 5.315, 15.976], [-4.625, 0.865, 17.202], [-6.122, 3.532, 17.215], [-7.662, 6.167, 17.202], [-1.549, 0.897, 17.207], [-3.077, 3.542, 17.22], [-4.596, 6.214, 17.2], [-7.678, 0.869, 17.225], [-9.197, 3.528, 17.205], [-1.532, 6.198, 17.226], [-8.004, 7.154, 20.098], [-11.389, 7.956, 20.1], [-14.46, 9.64, 20.062], [-8.991, 10.726, 20.074], [-12.1, 12.305, 20.029], [-14.128, 5.223, 20.084], [-7.645, 4.861, 23.224], [-10.963, 6.155, 23.317], [-14.287, 7.488, 23.21], [-8.421, 8.845, 23.324], [-11.733, 10.154, 23.215], [-15.065, 11.464, 23.318], [-8.046, 6.828, 26.311], [-11.37, 8.157, 26.311], [-14.695, 9.486, 26.311], [-8.813, 10.814, 26.311], [-12.137, 12.143, 26.311], [-13.927, 5.499, 26.311], [-7.662, 4.835, 29.287], [-10.987, 6.164, 29.287], [-14.311, 7.492, 29.287], [-8.429, 8.821, 29.287], [-11.754, 10.15, 29.287], [-15.078, 11.479, 29.287]]}, "structure_relaxed_by_DFT": {"cell_angstrom": [[-1.534, 7.973, 0.0], [-9.206, 0.0, 0.0], [0.0, 0.0, 34.787]], "elements": ["Al", "Al", "Al", "Al", "Al", "Al", "Al", "Al", "Al", "Ta", "Ta", "Ta", "Ta", "Ta", "Ta", "Ta", "Ta", "Ta", "C", "C", "C", "C", "C", "C", "C", "C", "C", "Ta", "Ta", "Ta", "Ta", "Ta", "Ta", "Ta", "Ta", "Ta", "Al", "Al", "Al", "Al", "Al", "Al", "Al", "Al", "Al", "Ta", "Ta", "Ta", "Ta", "Ta", "Ta", "Ta", "Ta", "Ta", "C", "C", "C", "C", "C", "C", "C", "C", "C", "Ta", "Ta", "Ta", "Ta", "Ta", "Ta", "Ta", "Ta", "Ta", "Na", "Na", "Na", "Na", "Na", "Na", "Na", "Na", "Na", "Na", "Na", "Na", "Na", "Na", "Na", "Na", "Na", "Na", "Na", "Na", "Na", "Na", "Na", "Na"], "positions_angstrom": [[-6.14, 1.773, 5.5], [-7.674, 4.431, 5.5], [-9.209, 7.088, 5.5], [-3.071, 1.773, 5.5], [-4.606, 4.431, 5.5], [-6.14, 7.088, 5.5], [-9.209, 1.773, 5.5], [-1.537, 4.431, 5.5], [-3.071, 7.088, 5.5], [-4.609, 0.889, 7.719], [-6.143, 3.547, 7.719], [-7.677, 6.204, 7.719], [-1.54, 0.889, 7.719], [-3.074, 3.547, 7.719], [-4.609, 6.204, 7.719], [-7.677, 0.889, 7.719], [-9.212, 3.547, 7.719], [-1.54, 6.204, 7.719], [-6.14, 0.002, 8.976], [-7.675, 2.659, 8.976], [-9.209, 5.317, 8.976], [-3.072, 0.002, 8.976], [-4.606, 2.659, 8.976], [-6.14, 5.317, 8.976], [-0.003, 0.002, 8.976], [-1.537, 2.659, 8.976], [-3.072, 5.317, 8.976], [-6.137, 1.772, 10.237], [-7.672, 4.429, 10.237], [-9.206, 7.087, 10.237], [-3.069, 1.772, 10.237], [-4.603, 4.429, 10.237], [-6.137, 7.087, 10.237], [-9.206, 1.772, 10.237], [-1.534, 4.429, 10.237], [-3.069, 7.087, 10.237], [-4.603, 0.891, 12.444], [-6.136, 3.547, 12.445], [-7.674, 6.204, 12.445], [-1.536, 0.889, 12.445], [-3.068, 3.548, 12.445], [-4.603, 6.203, 12.445], [-7.672, 0.889, 12.445], [-9.209, 3.547, 12.446], [-1.536, 6.203, 12.445], [-6.136, 1.774, 14.675], [-7.67, 4.43, 14.672], [-9.207, 7.089, 14.676], [-3.068, 1.78, 14.674], [-4.598, 4.432, 14.676], [-6.135, 7.091, 14.67], [-9.206, 1.775, 14.676], [-1.534, 4.434, 14.679], [-3.066, 7.091, 14.676], [-7.68, 7.967, 15.934], [-7.668, 2.654, 15.936], [-9.21, 5.314, 15.94], [-4.606, 7.983, 15.932], [-4.603, 2.658, 15.939], [-6.131, 5.314, 15.932], [-10.743, 7.976, 15.94], [-1.539, 2.667, 15.94], [-3.068, 5.32, 15.944], [-4.623, 0.876, 17.153], [-6.134, 3.541, 17.162], [-7.669, 6.181, 17.147], [-1.545, 0.9, 17.156], [-3.079, 3.548, 17.178], [-4.602, 6.218, 17.15], [-7.68, 0.879, 17.172], [-9.203, 3.535, 17.159], [-1.537, 6.205, 17.173], [-7.957, 7.163, 20.07], [-11.417, 7.928, 20.047], [-14.464, 9.664, 20.052], [-8.997, 10.698, 20.032], [-12.094, 12.338, 20.028], [-14.114, 5.209, 20.069], [-7.657, 4.851, 23.174], [-10.97, 6.166, 23.274], [-14.296, 7.488, 23.177], [-8.415, 8.85, 23.282], [-11.738, 10.152, 23.17], [-15.056, 11.474, 23.274], [-8.046, 6.829, 26.306], [-11.37, 8.157, 26.306], [-14.694, 9.486, 26.306], [-8.813, 10.815, 26.306], [-12.137, 12.144, 26.306], [-13.927, 5.5, 26.306], [-7.662, 4.835, 29.282], [-10.986, 6.164, 29.282], [-14.311, 7.493, 29.282], [-8.429, 8.822, 29.282], [-11.754, 10.15, 29.282], [-15.078, 11.479, 29.282]]}, "work_of_adhesion_is_capped": "The calculated work to part is larger than the metal's own work of cohesion, so the work of adhesion is the latter. The work to part is the interface's, and a margin of under about 0.1 J/m² doesn't settle which would break first.", "run_times": ["search of a film's placings with PET-MAD (96 atoms): 44 s on 16 vCPUs (AMD EPYC).", "r²SCAN+rVV10 relaxation of a slab, 5 runs (24 to 96 atoms): 22 to 107 s each on 16 vCPUs (AMD EPYC, Intel Xeon)."]}